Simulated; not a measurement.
{"formula": "Rb2CuCrS4", "space_group": "Fddd", "property": "orbital make-up of the electronic states", "method": {"name": "r²SCAN+rVV10, with Löwdin's projections of the states", "program": "our DFT code", "known_error": "In our tests on 61 crystals, our DFT code and VASP agreed within 0.05 eV on a centre and 1 point on a share nine times in ten, but another choice of orbitals often changes a share by 10 to 60% of itself, and typically moves a centre by 0.1 eV, or by 0.3 for an early metal's d and 0.7 for a metal's p."}, "notes": ["Our DFT code projects the states on free atoms' orbitals, made orthogonal by Löwdin's method, and our own script averages over energy, so counts and shares are approximate.", "A shell's centre is the mean energy of the middle 80% of its filled states, over all its element's atoms, and its marks are the means around their 10% and 90% points. Its count includes its share of the bonds, so a formally empty shell has one too.", "Energies are from the Fermi level, and states are counted down to −12 eV, or −17 for Rb 4p, Cr 3d and S 3p. A shell may have gaps between its marks, so its centre is a mean and needn't be a level. Weight in a distant band can pull a mark far out, and the centre too.", "Densities of states are of both spins, and are converged to about 5%, except beside narrow peaks and in dips. Those at the Fermi level are averaged over about 0.1 eV, so beside a steep edge they take in its tail.", "The empty d shell of Rb isn't projected on, though those of Ca, Sr and Ba are. So the other atoms' figures take in part of that weight, and can read up to about a fifth higher than they would beside one of those three.", "The rest of the states lies in shells that aren't named, such as most elements' outer s, or in no orbital, as between the atoms. Most metals' empty p shells aren't projected on, so their neighbours' counts and shares take in part of that weight.", "These states are calculated without spin–orbit coupling, which would split Rb 4p.", "The remaining notes are on the crystal's structure and ground state.", "Without a U, r²SCAN+rVV10 can turn an insulating sulfide or selenide with moments into a metal, as r²SCAN did GaV₄S₈ in our tests, though most such metals had no gap in HSE06 either.", "r²SCAN+rVV10 can give a metal moments that are too large, or that the real one lacks, and can choose the wrong order."], "caution": "The crystal's structure or ground state is in some doubt; see the notes after the results.", "values": {"filled_shells": {"Rb 4p": {"electrons_per_atom": 6.0, "centre_eV": -10.9, "lower_mark_eV": -11.0, "upper_mark_eV": -10.8}, "Cu 3d": {"electrons_per_atom": 9.6, "centre_eV": -2.7, "lower_mark_eV": -4.1, "upper_mark_eV": -0.9}, "Cr 3d": {"electrons_per_atom": 5.0, "centre_eV": -3.1, "lower_mark_eV": null, "upper_mark_eV": -0.8}, "S 3p": {"electrons_per_atom": 4.8, "centre_eV": -2.99, "lower_mark_eV": -4.5, "upper_mark_eV": -0.9}}, "states_at_the_fermi_level_per_eV_per_atom": 0.49, "mean_states_per_eV_per_atom_in_ranges_from_the_fermi_level": {"−1.5 to 0 eV": 0.58, "−0.3 to 0 eV": 0.38, "0 to 0.3 eV": 0.29, "0 to 1.5 eV": 0.23}, "shares_at_the_fermi_level_percent": {"S 3p": 45, "Cr 3d": 44, "Cu 3d": 5, "the rest": 5}, "states_at_the_fermi_level_per_eV_per_atom_of_its_element": {"Cu 3d": 0.21, "Cr 3d": 1.73, "S 3p": 0.44}}, "structure": {"origin_choice": 2, "cell": {"a": 5.429, "b": 13.077, "c": 23.046}, "sites": [["Rb", "16g", 0.125, 0.125, 0.4463], ["Cu", "8a", 0.125, 0.125, 0.125], ["Cr", "8b", 0.125, 0.125, 0.625], ["S", "32h", 0.1064, 0.2803, 0.928]], "relaxed_in": "r²SCAN+rVV10", "starting_structure": "a calculated one, made by putting other elements into a structure from the Materials Project or the Crystallography Open Database and relaxing it with the learned potential PET-OMat"}, "ground_state": {"method": "r²SCAN+rVV10", "program": "our DFT code", "energy_above_hull_meV_per_atom": 19, "magnetic_order": "ferromagnetic", "kind_of_order_is_decided_in_this_method": false}, "notes_on_the_results": {"notes": ["Part of Cr 3d lies far down, among the s bands, which pull its lower mark down to −6.3 eV, so that isn't given as a value.", "Within 1.5 eV of the Fermi level the density of states, per eV and atom and averaged over about 0.1 eV, is highest (1.37) at −1.10 eV. It stays above half of that from −1.23 to −0.93 eV. Unaveraged, it is under 0.002, as in a gap or a very light band, from about +0.53 to +0.88 eV.", "The remaining notes are on the crystal's structure and ground state.", "The magnetic order is undecided, since the lowest states are too close to rank with confidence."]}, "run_times": {"this_property": ["Our DFT code, r²SCAN+rVV10 single point with density of states (16 atoms, 7×7×7 k-mesh, 14×14×14 k-mesh for the density of states, spin-polarised): 13 min on 16 vCPUs (Intel Xeon)."]}}